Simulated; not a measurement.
{"formula": "CuC2NH2Br", "space_group": "P-1", "property": "infrared spectrum", "method": {"name": "r²SCAN+rVV10, from the harmonic vibrations at Γ and the Born charges, with the response to a field in r²SCAN", "program": "dft", "known_error": "In our tests of r²SCAN on 200 measured infrared and Raman lines of 41 crystals, half of the frequencies were within 1.6% and nine in ten within 7%, soft ones worst, but no intensity was compared with a measurement."}, "notes": ["By symmetry, the optical modes are 21Ag, seen in Raman spectra alone; and 18Au, seen in infrared spectra alone.", "Only a few kinds of bond are examined in naming a mode's motion, so it may also stretch others.", "The lines are at their harmonic, transverse frequencies. Stability away from Γ wasn't calculated. Intensities are areas, averaged over directions and for a mole of the formula as it's written. A relative one has the largest as 100, and is null where symmetry forbids the line. Only the main shares of the kinetic energy are given.", "Harmonic stretches of bonds to H lie several per cent above the real ones.", "The remaining notes are on the crystal's structure and ground state.", "r²SCAN binds monovalent Cu in halides too weakly against divalent Cu and the metal, by 0.3 to 0.5 eV for each Cu atom in our tests against measurement. So it makes the real CuCl, CuBr and CuI unstable, and halides with less Cu too stable.", "r²SCAN+rVV10 puts Cu's and Ag's filled d levels too high, so such a compound's gap is typically 0.6 to 1.1 eV too narrow, and can close."], "structure": {"cell": {"a": 3.772, "b": 6.897, "c": 7.734, "alpha": 109.03, "beta": 99.26, "gamma": 95.76}, "sites": [["Cu", "2i", 0.1986, 0.443, 0.3728], ["C", "2i", 0.1148, 0.8262, 0.0098], ["C", "2i", 0.1887, 0.0068, 0.1643], ["N", "2i", 0.0746, 0.1826, 0.1561], ["H", "2i", 0.2102, 0.6857, 0.0181], ["H", "2i", 0.3403, 0.0117, 0.2976], ["Br", "2i", 0.2698, 0.3325, 0.6508]], "relaxed_in": "r²SCAN+rVV10", "starting_structure": "a measured one from the Crystallography Open Database"}, "values": {"infrared_active_lines": 18, "strongest_line_cm-1": 1442, "its_intensity_km_per_mol": 159, "total_intensity_km_per_mol": 393, "highest_polar_longitudinal_frequency_cm-1": 3177, "lines": [{"frequency_cm-1": 46, "symmetry": "Ag", "relative_intensity": null, "raman_active": true, "kinetic_energy": "Br 62%, Cu 32%"}, {"frequency_cm-1": 61, "symmetry": "Ag", "relative_intensity": null, "raman_active": true, "kinetic_energy": "Br 55%, Cu 42%"}, {"frequency_cm-1": 73, "symmetry": "Au", "relative_intensity": 2, "raman_active": false, "kinetic_energy": "C 39%, Cu 37%, N 16%", "motion": "shifts C₄H₄N₂ groups"}, {"frequency_cm-1": 95, "symmetry": "Au", "relative_intensity": 4, "raman_active": false, "kinetic_energy": "Br 50%, Cu 37%"}, {"frequency_cm-1": 110, "symmetry": "Ag", "relative_intensity": null, "raman_active": true, "kinetic_energy": "Cu 63%, Br 28%"}, {"frequency_cm-1": 111, "symmetry": "Au", "relative_intensity": 20, "raman_active": false, "kinetic_energy": "Br 56%, Cu 30%"}, {"frequency_cm-1": 120, "symmetry": "Ag", "relative_intensity": null, "raman_active": true, "kinetic_energy": "C 68%, H 19%", "motion": "turns C₄H₄N₂ groups"}, {"frequency_cm-1": 133, "symmetry": "Ag", "relative_intensity": null, "raman_active": true, "kinetic_energy": "Cu 47%, Br 35%"}, {"frequency_cm-1": 134, "symmetry": "Au", "relative_intensity": 0, "raman_active": false, "kinetic_energy": "C 47%, N 26%", "motion": "shifts C₄H₄N₂ groups"}, {"frequency_cm-1": 138, "symmetry": "Ag", "relative_intensity": null, "raman_active": true, "kinetic_energy": "Br 58%, Cu 40%"}, {"frequency_cm-1": 165, "symmetry": "Ag", "relative_intensity": null, "raman_active": true, "kinetic_energy": "N 48%, C 23%, Br 19%", "motion": "turns C₄H₄N₂ groups"}, {"frequency_cm-1": 171, "symmetry": "Au", "relative_intensity": 20, "raman_active": false, "kinetic_energy": "Br 49%, Cu 48%"}, {"frequency_cm-1": 187, "symmetry": "Ag", "relative_intensity": null, "raman_active": true, "kinetic_energy": "Cu 59%, Br 37%"}, {"frequency_cm-1": 221, "symmetry": "Ag", "relative_intensity": null, "raman_active": true, "kinetic_energy": "C 49%, N 32%", "motion": "turns C₄H₄N₂ groups"}, {"frequency_cm-1": 274, "symmetry": "Au", "relative_intensity": 4, "raman_active": false, "kinetic_energy": "C 44%, Cu 30%, N 20%", "motion": "shifts C₄H₄N₂ groups"}, {"frequency_cm-1": 362, "symmetry": "Au", "relative_intensity": 0, "raman_active": false, "kinetic_energy": "C 64%, H 36%", "motion": "bends C₄H₄N₂ groups"}, {"frequency_cm-1": 449, "symmetry": "Au", "relative_intensity": 26, "raman_active": false, "kinetic_energy": "N 69%, C 22%", "motion": "bends C₄H₄N₂ groups"}, {"frequency_cm-1": 665, "symmetry": "Ag", "relative_intensity": null, "raman_active": true, "kinetic_energy": "N 57%, C 36%", "motion": "bends C₄H₄N₂ groups"}, {"frequency_cm-1": 710, "symmetry": "Ag", "relative_intensity": null, "raman_active": true, "kinetic_energy": "C 85%", "motion": "bends C₄H₄N₂ groups"}, {"frequency_cm-1": 756, "symmetry": "Ag", "relative_intensity": null, "raman_active": true, "kinetic_energy": "C 46%, N 37%, H 16%", "motion": "bends C₄H₄N₂ groups"}, {"frequency_cm-1": 808, "symmetry": "Au", "relative_intensity": 15, "raman_active": false, "kinetic_energy": "H 85%", "motion": "bends C₄H₄N₂ groups"}, {"frequency_cm-1": 922, "symmetry": "Ag", "relative_intensity": null, "raman_active": true, "kinetic_energy": "H 78%, C 22%", "motion": "bends C₄H₄N₂ groups"}, {"frequency_cm-1": 987, "symmetry": "Ag", "relative_intensity": null, "raman_active": true, "kinetic_energy": "H 76%, C 24%", "motion": "bends C₄H₄N₂ groups"}, {"frequency_cm-1": 992, "symmetry": "Au", "relative_intensity": 0, "raman_active": false, "kinetic_energy": "H 64%, C 36%", "motion": "bends C₄H₄N₂ groups"}, {"frequency_cm-1": 1044, "symmetry": "Ag", "relative_intensity": null, "raman_active": true, "kinetic_energy": "C 59%, N 33%", "motion": "stretches C–C"}, {"frequency_cm-1": 1069, "symmetry": "Au", "relative_intensity": 0, "raman_active": false, "kinetic_energy": "N 57%, C 30%", "motion": "bends C₄H₄N₂ groups"}, {"frequency_cm-1": 1104, "symmetry": "Au", "relative_intensity": 2, "raman_active": false, "kinetic_energy": "H 53%, C 30%, N 17%"}, {"frequency_cm-1": 1133, "symmetry": "Au", "relative_intensity": 4, "raman_active": false, "kinetic_energy": "C 57%, H 41%", "motion": "bends C₄H₄N₂ groups"}, {"frequency_cm-1": 1233, "symmetry": "Ag", "relative_intensity": null, "raman_active": true, "kinetic_energy": "H 82%, C 18%", "motion": "bends C₄H₄N₂ groups"}, {"frequency_cm-1": 1261, "symmetry": "Au", "relative_intensity": 7, "raman_active": false, "kinetic_energy": "C 54%, N 40%", "motion": "stretches C–N antisymmetrically"}, {"frequency_cm-1": 1354, "symmetry": "Ag", "relative_intensity": null, "raman_active": true, "kinetic_energy": "H 80%, N 17%", "motion": "bends C₄H₄N₂ groups"}, {"frequency_cm-1": 1442, "symmetry": "Au", "relative_intensity": 100, "raman_active": false, "kinetic_energy": "C 46%, H 45%", "motion": "stretches C–C"}, {"frequency_cm-1": 1496, "symmetry": "Au", "relative_intensity": 36, "raman_active": false, "kinetic_energy": "H 49%, C 42%"}, {"frequency_cm-1": 1521, "symmetry": "Ag", "relative_intensity": null, "raman_active": true, "kinetic_energy": "C 53%, N 41%", "motion": "stretches C–N antisymmetrically"}, {"frequency_cm-1": 1616, "symmetry": "Ag", "relative_intensity": null, "raman_active": true, "kinetic_energy": "C 77%"}, {"frequency_cm-1": 3165, "symmetry": "Ag", "relative_intensity": null, "raman_active": true, "kinetic_energy": "H 92%", "motion": "stretches C–H"}, {"frequency_cm-1": 3166, "symmetry": "Au", "relative_intensity": 3, "raman_active": false, "kinetic_energy": "H 92%", "motion": "stretches C–H"}, {"frequency_cm-1": 3177, "symmetry": "Au", "relative_intensity": 2, "raman_active": false, "kinetic_energy": "H 91%", "motion": "stretches C–H"}, {"frequency_cm-1": 3179, "symmetry": "Ag", "relative_intensity": null, "raman_active": true, "kinetic_energy": "H 91%", "motion": "stretches C–H"}]}, "ground_state": {"method": "r²SCAN+rVV10", "program": "dft", "energy_above_hull_meV_per_atom": 209, "magnetic_order": "none"}, "notes_on_the_results": {"notes": ["The Born charges, as means over directions and each element's atoms, are 0.69 for Cu, 0.04 for C, −0.09 for N, 0.15 for H and −0.97 for Br. A line's dipole needn't follow from the mean Born charges, since their principal values run from 0.02 to 1.11 for Cu, from −0.52 to 0.48 for C, from −0.52 to 0.36 for N and from −1.21 to −0.57 for Br."]}, "run_times": {"this_property": ["r²SCAN+rVV10 finite-difference Γ-point phonons with their ground state (14 atoms, 128 k-points): 2.7 min on 16 vCPUs (AMD EPYC).", "r²SCAN DFPT permittivity and Born charges with their ground state (14 atoms, 128 k-points, further k-points of its own for the field's response): 33 s on 16 vCPUs (AMD EPYC).", "Together these used 52 vCPU-minutes."]}}